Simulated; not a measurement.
{"formula": "HgSe", "space_group": "F-43m", "property": "the optical frequencies, with the atoms that move in each", "method": {"name": "lattice dynamics at Γ, starting from the crystal as relaxed in PBEsol", "program": "our DFT code", "run_in": "PBEsol", "as_run": ["Our DFT code calculated the vibrations at Γ by perturbation theory in PBEsol, for the relaxed crystal."], "in_general": "The harmonic frequencies at the zone centre of the primitive cell are calculated in the ground state's own method and magnetic order, for a metal or an insulator. They leave out the longitudinal shift, anharmonicity and the rest of the zone, so they can't show that a crystal is stable. Against 15 or more crystals' measurements, r²SCAN's and HSE06's highest frequency was typically 2 or 3% off, more if soft. Our DFT code gives the force constants, or VASP the forces on displaced atoms, from which our own scripts take them. The scripts impose the crystal's symmetry and the acoustic sum rule, and find the modes."}, "notes": ["Our DFT code calculated the vibrations at Γ by perturbation theory in PBEsol, for the relaxed crystal."], "values": {"lowest_optical_vibration_at_Γ_in_cm⁻¹": 124, "highest_vibration_at_Γ_without_the_longitudinal_shift_in_cm⁻¹": 124}, "structure": {"cell": {"a": 6.133}, "sites": [["Hg", "4a", 0, 0, 0], ["Se", "4c", 0.25, 0.25, 0.25]], "relaxed_in": "PBEsol", "starting_structure": "a measured one from the Crystallography Open Database"}, "notes_on_the_results": {"notes": ["Optical vibrations at Γ in cm⁻¹: 124 (×3). Its kinetic energy is 72% Se and 28% Hg.", "Each element's frequency in cm⁻¹, if one of its atoms moved in every primitive cell, all in step, with the other atoms held, as a root mean square over sites and directions: Hg 66 and Se 105. The root mean square of all the frequencies at Γ, with the three acoustic ones as zero, is 88 cm⁻¹."]}, "run_times": {"this_calculation": ["Our DFT code, PBEsol DFPT Γ-point phonons with their ground state (2 atoms, 15×15×15 k-mesh): 25 s on 4 vCPUs (Intel Xeon)."]}}